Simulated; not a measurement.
{"formula": "Ba2Cu2PaSe5", "space_group": "C2/m", "property": "band gap", "method": {"name": "HSE06, without phonons or spin–orbit coupling", "program": "dft", "known_error": "We have no test on such magnets, and in our tests on four magnetic dioxides of actinides HSE06 missed the measured gap by 0.3 eV on average."}, "notes": ["Whether the gap is direct is judged in the zone of the magnetic cell, which is twice as large as the crystal's primitive cell and folds its bands.", "HSE06 with spin–orbit coupling isn't set up here for magnets.", "Spin–orbit coupling, which is left out, splits a partly filled f shell, and may change this gap markedly.", "The remaining notes are on the crystal's structure and ground state.", "Few compounds of Pa have been made, so a missing competing phase is likelier than usual.", "A partly filled 5f shell has several states in r²SCAN, and a calculation can end in one that is up to 0.1 eV per atom above the lowest, with another gap and another ranking of the magnetic orders.", "r²SCAN puts the filled 5f levels of protactinium too high and the empty ones too low, so the real gap may be much wider than r²SCAN's.", "The ground state's band edges weren't searched for again with spin–orbit coupling, so its gap with that may be too wide. The ground state's two gaps alone don't show whether spin–orbit coupling has inverted the bands.", "r²SCAN+rVV10 can choose the wrong magnetic order, or give one to a crystal that really has none."], "caution": "The crystal's structure or ground state is in some doubt; see the notes after the results.", "values": {"band_gap_eV": 1.36, "gap_type": "indirect", "least_direct_gap_eV": 1.4, "band_gap_with_spin_orbit_eV": null}, "structure": {"cell": {"a": 14.04, "b": 4.24, "c": 9.694, "beta": 115.74}, "sites": [["Ba", "4i", 0.1753, 0, 0.6953], ["Cu", "4i", 0.4482, 0, 0.7092], ["Pa", "2a", 0, 0, 0], ["Se", "2d", 0, 0.5, 0.5], ["Se", "4i", 0.1478, 0, 0.3131], ["Se", "4i", 0.382, 0, 0.0624]], "relaxed_in": "r²SCAN+rVV10", "starting_structure": "a guess, made by putting other elements into another crystal's structure, and relaxing or resizing it with learned potentials"}, "ground_state": {"method": "r²SCAN+rVV10", "program": "dft", "energy_above_hull_meV_per_atom": 0, "band_gap_eV": 0.34, "band_gap_with_spin_orbit_eV": 0.2, "magnetic_order": "antiferromagnetic"}, "notes_on_the_results": {"notes": ["The remaining notes are on the crystal's structure and ground state.", "The ground state's moments on protactinium are the spins alone, without the orbital moments that spin–orbit coupling brings. The real moments on protactinium, and their order, may be quite different, or they may vanish.", "Against the structure on which the magnetic orders were first compared, the lowest one's relaxation strains the crystal by up to 1.5% and shifts atoms by up to 0.06 Å."]}, "run_times": {"this_property": ["HSE06 single point with band energies, 2 runs (20 atoms, 18 k-points, bands at 7 k-points, spin-polarised): 11 to 22 min each on 32 vCPUs (Intel Xeon).", "PBEsol+U single point, 2 runs (20 atoms, 6 k-points, spin-polarised): 42 s to 4.2 min each on 4 vCPUs (Intel Xeon).", "PBEsol+U search for the lowest filling of the orbitals (20 atoms, 6 k-points, spin-polarised, light settings): 3.4 min on 4 vCPUs (Intel Xeon).", "Together these used 18 vCPU-hours."]}}